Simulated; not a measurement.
{"film": "Mo", "face": "Mo(110)", "precursor": "MoH2Cp2", "co_reactants": ["O3"], "abbreviations": {"CpH": "cyclopentadiene, C5H6", "Cp": "cyclopentadienyl, C5H5"}, "about": "A calculated cycle of thermal atomic layer deposition (ALD), in growth on one face of the film itself, so it says nothing of nucleation on another material. Its values are calculated, and use a measurement only where they say so. The precursor and the process may never have been tried, and volatility wasn't calculated. * marks an adsorbed species, (g) a gas and (s) a solid. Formulas show which atoms are joined, and no multiple bonds.", "caveat": "In rev-vdW-DF2's tests of this slab with Cl, CO and an adatom, a finer k-mesh than the energies' moved an energy of adsorption by up to 0.03 eV (1.5%), a wider cell (where the site was the same) by 0.02 eV (0.8%), and more held layers by 0.02 eV (0.9%), where the percentages are of those energies' mean size. ", "series": ["Thermal ALD on Mo(110) with O3, in which the metal's precursor changes", "Thermal ALD on Mo(110) from MoH2Cp2, in which the co-reactant changes", "Thermal ALD from MoH2Cp2 and O3, in which the film or its face changes"], "conditions": "MoH2Cp2 at 10 Pa for 2 s, then O3 at 100 Pa for 10 s, each followed by 5 s in vacuum.", "method": {"slab": "The slab was cut from the crystal at rev-vdW-DF2's lattice (a = 3.149 Å), and is 6.7 Å thick, with its lowest 50% of atoms held.", "dft": "Plane-wave PAW DFT in our DFT code. Each adsorbed fragment and each step was calculated alone on a slab about 11 to 14 Å wide. Learned potentials proposed poses and paths, and rev-vdW-DF2 gave the structures and the adsorbates' harmonic vibrations. r²SCAN+rVV10, optB88-vdW and RPBE are single points on those. optB88-vdW is close kin to rev-vdW-DF2, so their agreement shows little. RPBE has no dispersion, and can leave a molecule unbound on those structures, which acts as a false barrier to its landing, so its kinetics means little for bulky precursors.", "network": "The steps were listed by rule: the loss of each ligand, the scissions of small fragments, chosen transfers of H and of ligands, and the ways to volatile products. A step outside that list may be faster. A metal complex or silane that any of our cycles doses is taken only in the pose in which it lands, even where a step makes it on the face. Some have a form that is lower by 0.2 to about 2 eV, so such a step can be far too slow. A larger ligand breaks down only by the one or two routes that a rough search with the learned potential PET-MAD found easiest, and takes H in one order. That choice matters: for one Ru precursor, adding other cycles' carbon fragments cut the growth 7 to 600 times, and the precursor's own deposition thousands of times.", "rates": "Harmonic transition-state theory, on the adsorbates' own modes less a saddle's lowest, with those under 50 cm⁻¹ raised to that, and ideal gases with their full entropy. There's no tunnelling, and equivalent paths count once. Diffusion and a molecule's landing in its adsorbed state are assumed to have no barrier. An atom joins or leaves a solid, with no barrier, as a bare adatom. On a flat face a lone one usually lies well above the solid, so the last ligand may leave more easily at a real step or island. A metal atom can also do so with one of the face's O, as at a kink, and in a further run with one halogen. Either can give etching, which may or may not be real. Where DFT's layers of a compound film's own elements, or of Al or Zn, gather into islands, atoms also pass straight between those and the solids, which can speed etching as well as growth, though a step's values are a lone adatom's. Other atoms first have to leave theirs.", "simulation": "Our own mean-field rate equations, with 15 sites a nm² and nothing fitted to measurements, ran from the clean face for up to 100 cycles. Residues can go on building up for thousands, so even a growth that isn't marked as still changing may later fall, or stop. By-products never return, one with a metal, Si or B but no C or H leaves no faster than its vapour pressure in that functional allows (where it isn't also a reactant, and the calculated solids and 100 Pa of O2 can make it up; RPBE's is often many powers of ten above the others', and can give false etching), and the face keeps its structure. In a cycle, residues stay on top and block the face, and a solid that their chemical potentials favour is only noted. The precursor was also run by itself, on the steps that all its cycles on this face share, and once more with its metal's carbides, nitrides, oxides and phosphides free to grow and one atomic layer of the film within reach. Any carbon of its own can also become graphite, with no barrier, in a third such run, and in no other. In those three its own O, and its N except on a nitride, are crowded as its other fragments are. No other solid has a surface of its own, so the model can miss the growth of an oxide that ends a real window. The cycles ended sooner only where they repeated exactly, or were very slow to integrate. Any others are marked as still changing if their deposit varied by over 5% plus 0.005 atoms a nm² in the last 30, unless they swing. A swing's mean can depend on the time steps. Bare foreign adatoms that are under 1e-20 a site name no solid, unless the face also holds islands of them, or bare carbon chains.", "crowding": "A fragment's binding weakens as in DFT's layers of it, or of one with the same two or more atoms other than H, and steeply beyond the densest, which a small cell can make too sharp for a large ligand. Any other, and NH3, is raised by the layer's spreading pressure times its van der Waals footprint, and if it's volatile by at most its binding. Any attraction in DFT's layers is left out, unless single atoms gather into islands. A gas with a calculated vapour pressure counts as volatile above 1e-4 Pa, a sharp switch that can itself start or stop the growth. Only this cycle's own layers lend their curves, so another cycle on this face may crowd the same fragment differently. A molecule that may lie on top of the layer takes almost no room, so one that evaporates slowly can pile up past a layer. A metal complex's saddle is raised as its reactants are, and any other by the mean of its two sides. There are no hydrogen bonds between unlike species, so NH3 and H2O are hindered too much. In 5678 of our rev-vdW-DF2 calculations of a fragment or a saddle in a layer of another, made after this rule was chosen, the mean rise was 0.52 eV, and 0.80 eV by this rule, whose mean error was 0.50 eV (77% of the rises' mean size). 40% of those layers were of O, CO, Cl or F, and 75% on pure metals. A full layer can jam, since a step's products need their whole size in it, which can give a false lack of growth. Growth can be very sensitive to those sizes: making one residue 7% smaller cut one cycle's a hundredfold, and giving fragments that differ only in H their own sizes, in place of one, moved some onsets by over 200 K, in several functionals alike. The model also assumes that H crowds only H, that bare metal atoms crowd only each other, that a co-reactant's own O, N, halogen, Si, B, Al or Zn species crowd only each other (but for O beside a halide or oxide precursor), and that all the rest crowd each other. In DFT's layers those groups do crowd each other. The assumption stands in for a real layer's defects and for reactions on top of it, so the groups' amounts can add up to more than a real face holds. One further run has a single group. Where a layer was calculated in two cells, and its lone fragment binds more strongly in the wider one than in the narrower, that gain is left out, as is any smaller repulsion."}, "checks_against_measurements": ["This model missed our pass mark against published processes (70% of each outcome right, and temperatures within 50 K, better than guessing their median and 75% in order). So did an earlier version, whose cases guided its changes. It ran at its own doses, on flat faces, and is fitted to no case, but wasn't built blind to any. Growth counted, self-limited or not, at any temperature that the paper tried, unless one foreign solid stayed favoured. The figures are rev-vdW-DF2's. Its new cases are too few for a pass. Of 6 processes that grew the metal, it grew it in 3, but all of those are just old cases with one more dose. In 6 that grew an oxide or a nitride, it grew no metal, but nothing else either. For 7 precursors, its temperatures of decomposition were a mean 219 K from the published ones (42% of the absolute temperature; +162 K with its sign), or 120 K (23%; +40 K) if their carbon can become graphite, against 85 K for guessing their median. Many of the published ones are only upper bounds, and one is disputed. On the old cases, which are no test of the changes, it grew the metal in 19 of the 24 that did (RPBE in 4, and rev-vdW-DF2 in 2 if every adsorbate crowds every other), and wrongly in 3 of the 11 that didn't. It was off by 78 K (16%; +58 K) in 18 lowest reported temperatures of growth, against 47 K for guessing, and by 267 K (50%; +255 K) in 8 of decomposition, or 126 K (24%; +37 K) with graphite, against 86 K. Temperatures outside 50 to 650 °C count as those ends, and without graphite 9 of the 15 precursors didn't decompose below 650 °C. Most of the processes that grew the metal burn the ligands of Ru, Rh or Ir, and none confirms the model's growth from a chloride, or of a silicide or an aluminide.", "The model also missed our pass mark on published processes for Co, Cu, Ni, Pt, W and four nitrides, with no silicide or aluminide among them. They were listed beforehand, but the model was then changed after runs on closely related cycles, and a few weren't calculated. In rev-vdW-DF2 it grew the metal in 13 of 15 that did (7 if every adsorbate crowds every other, and 4 in RPBE), though two of those were only a Cu precursor's own decomposition. The count stayed at 13 until more of nitrogen's steps were added, which made it 14, but that came after these results had been seen, so the gain is no test. It grew the metal in just 2 of 12 more that had been set aside as poorer tests. It grew a conducting nitride in 2 of 10 that did, and only from 450 °C. Of 28 that gave an oxide, another nitride or nothing, it wrongly grew the conductor in 11 (4 with that crowding), and nothing in 14. With O₂ or O₃ as the only co-reactant, all 12 processes of Co, Cu, Ni and W really gave oxides, but it gave the metal in 7. It was off by a mean 122 K (23% of the absolute temperature; +89 K with its sign) in 11 lowest reported temperatures of growth, most of all on the nitrides, against 79 K for guessing their median. In 11 temperatures of decomposition, many only bounds and none on Cu or Ni, it was off by 264 K (51%; +264 K), or 135 K (26%; +84 K) with graphite, against 66 K. Those figures count as 650 °C the 2 that didn't grow below that, and the 7 that didn't decompose (1 with graphite).", "Against the tabulated enthalpies of 26 whole reactions of 12 precursors (halides, carbonyls and RuO₄), for each molecule of precursor, the mean absolute error was 1.57 eV (47% of the mean size) in rev-vdW-DF2, 1.59 (47%) in r²SCAN+rVV10, 1.94 (57%) in optB88-vdW and 1.76 (52%) in RPBE. Every one was too far uphill in every method, so the methods' spread doesn't show this error. VASP repeated three of them in all but RPBE, and was a further 0.05 to 0.36 eV uphill (2% to 13% of the error). In rev-vdW-DF2, 93 differences between them of over 0.3 eV (5.1 on average) were 15% off, and 95% had the right sign. So rev-vdW-DF2 missed our pass mark (0.5 eV and 15%). For 3 that burn two precursors' ligands, the mean absolute error was 5.53 eV (8.9% of the mean size) in rev-vdW-DF2, 4.46 (7.1%) in r²SCAN+rVV10, 5.67 (9.1%) in optB88-vdW and 4.88 (7.8%) in RPBE. So rev-vdW-DF2 missed our pass mark (the same).", "Against 15 barriers of small molecules on Ru, Rh, Ir and NiAl, derived from measurements (three are those of functionals that match molecular beams, one of them RPBE), the mean absolute error was 0.41 eV (46% of the mean size) in rev-vdW-DF2, 0.50 (55%) in r²SCAN+rVV10, 0.35 (39%) in optB88-vdW and 0.16 (18%) in RPBE. On average rev-vdW-DF2 put the 7 from the gas 0.56 eV (77%) too low, the 5 splittings on the surface 0.29 eV (31%) too low and the 3 recombinations 0.28 eV (22%) too high. In rev-vdW-DF2, 29 differences between them of over 0.2 eV (0.87 on average) were 58% off, and 86% had the right sign. So rev-vdW-DF2 missed our pass mark (0.2 eV and 25%, with differences under 50% off and 85% right in sign). RPBE met it. Trends between faces are barely tested. No measured case had a halogen, a precursor or a large ligand, or was on Mo or a silicide.", "Against 9 binding energies of H, O and small molecules on Ru, Rh and Ir, derived from measurements, the mean absolute error was 0.33 eV (29% of the mean size) in rev-vdW-DF2, 0.49 (43%) in r²SCAN+rVV10, 0.33 (29%) in optB88-vdW and 0.29 (25%) in RPBE. In rev-vdW-DF2, all of them were too strong. RPBE's error is mostly that of NH₃ and two alkanes, which it binds too weakly or not at all. In rev-vdW-DF2, 7 differences between them of over 0.2 eV (0.61 on average) were 25% off, and 100% had the right sign. So rev-vdW-DF2 missed our pass mark (0.2 eV and 25%, with differences under 50% off and 85% right in sign). Trends between faces are barely tested. No measured case had a halogen, a precursor or a large ligand, or was on Mo or a compound."], "this_network": {"fragments": 86, "steps": {"with a saddle": 147, "with no saddle on their lowest proposed path": 1, "with an estimated top": 7, "dropped, since a fragment of theirs falls apart by itself": 1}, "layers": 12}, "how_steps_are_given": "Each functional's list is the reaction energy and the barrier (electronic, in eV), and log10 of the rate constant per second at 200, 300 and 400 °C. All are for the bare face, and count from reactants that lie apart, so crowding changes them. A rate is the constant times each reactant's coverage, and a landing's is for one site at its dose's pressure. The bonds and the prefactor are rev-vdW-DF2's, and the prefactor goes with the electronic barrier at 300 °C. The lists of fastest steps rank only scissions, chosen transfers and desorption, and not additions or most other reverse steps, which may be faster.", "cycle": {"simulation": "rev-vdW-DF2's at 400 °C", "outcome": "self-limited growth", "its last cycle's balance for each Mo atom, to two figures, without traces but with side reactions, which an endless supply of gas can make huge": "MoH2Cp2(g) + 9.3e+06 O3(g) → Mo(s) + 9.4 CO2(g) + 0.5 CO(g) + 6 H2(g) + 1.4e+07 O2(g)", "route": "One closed route along that cycle's net flows, for one unit of Mo. Others run beside it, so its net reaction needn't be the balance.", "net": {"reaction": "MoH2Cp2(g) + 20/3 O3(g) → Mo(s) + 10 CO2(g) + 6 H2(g)", "electronic energy, and free energy at 200, 300 and 400 °C with each gas at 1 bar, in eV": {"rev-vdW-DF2": [-49.22, -54.81, -55.86, -56.91], "r²SCAN+rVV10": [-51.64, -57.23, -58.28, -59.33], "optB88-vdW": [-49.85, -55.45, -56.49, -57.55], "RPBE": [-50.01, -55.61, -56.65, -57.71]}, "agreement": "The functionals agree on the sign at 300 °C, where they differ by up to 2.42 eV, or 4% of its mean size.", "by_other_methods": {"about": "Enthalpy at 298 K, partly from measurement. The gases and the solid's free atoms are in each method, in Gaussians, with rev-vdW-DF2's vibrations. The atoms condense by their elements' measured enthalpies of sublimation (CRC Handbook, 2000), and a compound forms from its elements in rev-vdW-DF2. It has no spin–orbit coupling, whose lowering of a heavy atom would put deposition further downhill. No rate or simulation uses it. Against the tabulated enthalpies of 12 reductions of gaseous halides and oxides by H₂, the mean absolute error was 0.46 eV (20% of the mean size) in ωB97M-V, 0.55 (23%) in ωB97M(2) and 0.35 (15%) in CCSD(T). So ωB97M-V missed our pass mark (0.5 eV and 15%). On the 26 reactions by which the slabs' methods were checked, the mean absolute error was 0.72 eV (21% of the mean size) in ωB97M-V, 0.85 (25%) in ωB97M(2) and 0.32 (9.4%) in CCSD(T). On the 3 that burn ligands, the mean absolute error was 1.68 eV (2.7% of the mean size) in ωB97M-V, 1.68 (2.7%) in ωB97M(2) and 0.32 (2.1%) in CCSD(T) (on the 1 that gave a value). No scored case had Rh or Ir.", "enthalpy_at_25_°C_eV": {"CCSD(T)": -53.7, "ωB97M-V": -55.42, "ωB97M(2)": -54.96}}}, "doses": [{"dose": "MoH2Cp2", "sum": "MoH2Cp2(g) → Mo(s) + 6 H2(g) + 5 C2*", "steps": [{"step": "MoH2Cp2(g) → MoH2Cp2*", "rev-vdW-DF2": [-4.62, 0.0, 3.7, 3.7, 3.7], "r²SCAN+rVV10": [-5.03, 0.0, 3.7, 3.7, 3.7], "optB88-vdW": [-4.42, 0.0, 3.7, 3.7, 3.7], "RPBE": [-2.34, 0.0, 3.7, 3.7, 3.7]}, {"step": "MoH2Cp2* → MoHCp2* + H*, with no saddle by assumption", "note": "Many starts of MoH2Cp2* fell apart as they relaxed on the learned potential PET-MAD, so the simulation lets it split and rejoin with no saddle, beside any path that has one. DFT didn't test that.", "reaction_energy_eV": {"rev-vdW-DF2": -0.2, "r²SCAN+rVV10": -0.22, "optB88-vdW": -0.19, "RPBE": -0.21}}, {"step": "MoHCp2* → MoCp2* + H*", "rev-vdW-DF2": [-0.12, 0.1, 12.2, 12.3, 12.4], "r²SCAN+rVV10": [-0.17, 0.11, 12.1, 12.2, 12.3], "optB88-vdW": [-0.11, 0.11, 12.1, 12.2, 12.4], "RPBE": [-0.11, 0.12, 11.9, 12.1, 12.2], "bonds_at_the_saddle": "Mo–H 2.58 Å", "log10_prefactor": 13.2}, {"step": "MoCp2* → Mo(Cp)* + (Cp)*", "rev-vdW-DF2": [-0.1, 0.43, 8.1, 9.0, 9.7], "r²SCAN+rVV10": [-0.09, 0.48, 7.5, 8.6, 9.3], "optB88-vdW": [-0.06, 0.29, 9.6, 10.3, 10.8], "RPBE": [0.15, 0.16, 11.0, 11.4, 11.8], "bonds_at_the_saddle": "Mo–C 3.42 Å", "log10_prefactor": 12.8}, {"step": "Mo(Cp)* → Mo* + (Cp)*", "rev-vdW-DF2": [-0.03, 0.15, 11.0, 11.3, 11.5], "r²SCAN+rVV10": [-0.05, 0.18, 10.7, 11.1, 11.3], "optB88-vdW": [-0.07, 0.11, 11.4, 11.7, 11.9], "RPBE": [-0.12, 0.11, 11.4, 11.6, 11.8], "bonds_at_the_saddle": "Mo–C 3.27 Å", "log10_prefactor": 12.6}, {"step": "(Cp)* → CHCHCHCHCH*", "times": "2", "rev-vdW-DF2": [-0.53, 0.63, 6.7, 7.8, 8.6], "r²SCAN+rVV10": [-0.61, 0.65, 6.6, 7.7, 8.5], "optB88-vdW": [-0.52, 0.66, 6.4, 7.6, 8.4], "RPBE": [-0.46, 0.69, 6.2, 7.4, 8.2], "bonds_at_the_saddle": "C–C 2.00 Å", "log10_prefactor": 13.4}, {"step": "CHCHCHCHCH* → CHCHCCHCH* + H*", "times": "2", "rev-vdW-DF2": [-0.44, 0.43, 10.5, 11.0, 11.4], "r²SCAN+rVV10": [-0.53, 0.4, 10.7, 11.2, 11.6], "optB88-vdW": [-0.42, 0.48, 9.9, 10.5, 11.0], "RPBE": [-0.38, 0.49, 9.8, 10.5, 10.9], "bonds_at_the_saddle": "C–H 1.54 Å", "log10_prefactor": 14.8}, {"step": "CHCHCCHCH* → CHCHCCH* + CH*", "times": "2", "rev-vdW-DF2": [-0.7, 0.56, 7.8, 8.7, 9.4], "r²SCAN+rVV10": [-0.83, 0.51, 8.3, 9.2, 9.8], "optB88-vdW": [-0.64, 0.67, 6.5, 7.7, 8.6], "RPBE": [-0.72, 0.61, 7.2, 8.2, 9.0], "bonds_at_the_saddle": "C–C 1.90 Å", "log10_prefactor": 13.6}, {"step": "CHCHCCH* → C2H2* + CHC*", "times": "2", "rev-vdW-DF2": [-0.95, 0.41, 8.9, 9.6, 10.1], "r²SCAN+rVV10": [-1.09, 0.4, 9.0, 9.7, 10.2], "optB88-vdW": [-0.95, 0.46, 8.4, 9.2, 9.8], "RPBE": [-0.97, 0.46, 8.4, 9.2, 9.8], "bonds_at_the_saddle": "C–C 1.85 Å", "log10_prefactor": 13.2}, {"step": "C2H2* → CHC* + H*", "times": "2", "rev-vdW-DF2": [-0.03, 1.07, 3.5, 5.3, 6.5], "r²SCAN+rVV10": [-0.08, 1.12, 3.0, 4.8, 6.1], "optB88-vdW": [-0.01, 1.1, 3.2, 5.0, 6.3], "RPBE": [0.01, 1.12, 3.0, 4.9, 6.2], "bonds_at_the_saddle": "C–H 1.69 Å", "log10_prefactor": 14.7}, {"step": "CHC* → C2* + H*", "times": "4", "rev-vdW-DF2": [-0.15, 1.0, 3.8, 5.5, 6.6], "r²SCAN+rVV10": [-0.21, 1.02, 3.6, 5.3, 6.5], "optB88-vdW": [-0.14, 1.05, 3.3, 5.1, 6.3], "RPBE": [-0.1, 1.05, 3.3, 5.0, 6.3], "bonds_at_the_saddle": "C–H 1.39 Å", "log10_prefactor": 14.3}, {"step": "CH* → C* + H*", "times": "2", "rev-vdW-DF2": [-0.01, 1.11, 2.3, 4.2, 5.5], "r²SCAN+rVV10": [-0.03, 1.18, 1.5, 3.5, 4.9], "optB88-vdW": [0.04, 1.17, 1.6, 3.6, 5.0], "RPBE": [0.16, 1.24, 0.9, 3.0, 4.5], "bonds_at_the_saddle": "C–H 1.53 Å", "log10_prefactor": 13.9}, {"step": "2 C* → C2*", "rev-vdW-DF2": [-0.13, 1.65, -4.3, -1.3, 0.9], "r²SCAN+rVV10": [-0.1, 1.72, -5.0, -1.9, 0.4], "optB88-vdW": [-0.21, 1.57, -3.5, -0.6, 1.4], "RPBE": [-0.35, 1.39, -1.5, 1.1, 2.8], "bonds_at_the_saddle": "C–C 2.06 Å", "log10_prefactor": 13.2}, {"step": "2 H* → H2*, with no saddle by assumption", "times": "6", "note": "Many starts of H2* fell apart as they relaxed on the learned potential PET-MAD, so the simulation lets it split and rejoin with no saddle, beside any path that has one. DFT didn't test that.", "reaction_energy_eV": {"rev-vdW-DF2": 1.01, "r²SCAN+rVV10": 1.13, "optB88-vdW": 0.99, "RPBE": 0.95}}, {"step": "H2* → H2(g)", "times": "6", "rev-vdW-DF2": [0.4, 0.4, 10.5, 11.1, 11.6], "r²SCAN+rVV10": [0.49, 0.49, 9.5, 10.3, 10.9], "optB88-vdW": [0.35, 0.35, 11.0, 11.6, 11.9], "RPBE": [0.21, 0.21, 12.6, 12.8, 13.0], "log10_prefactor": 14.7}, {"step": "Mo* → Mo(s)", "reaction_energy_eV": {"rev-vdW-DF2": -1.12, "r²SCAN+rVV10": -1.18, "optB88-vdW": -1.03, "RPBE": -0.99}}]}, {"dose": "O3", "sum": "20/3 O3(g) + 5 C2* → 10 CO2(g)", "steps": [{"step": "O3(g) → 3 O*", "times": "20/3", "note": "No minimum was found for O3*, whose pieces stand for it.", "rev-vdW-DF2": [-14.06, 0.0, 5.1, 5.0, 5.0], "r²SCAN+rVV10": [-15.0, 0.0, 5.1, 5.0, 5.0], "optB88-vdW": [-14.25, 0.0, 5.1, 5.0, 5.0], "RPBE": [-12.78, 0.0, 5.1, 5.0, 5.0]}, {"step": "C2* + O* → CCO*", "times": "5", "rev-vdW-DF2": [2.17, 2.7, -15.2, -10.2, -6.7], "r²SCAN+rVV10": [2.36, 2.87, -17.0, -11.7, -8.0], "optB88-vdW": [2.22, 2.74, -15.7, -10.6, -7.0], "RPBE": [1.98, 2.7, -15.2, -10.2, -6.7], "bonds_at_the_saddle": "C–O 1.58 Å", "log10_prefactor": 13.5}, {"step": "CCO* → CO* + C*", "times": "5", "rev-vdW-DF2": [-0.3, 0.84, 4.9, 6.4, 7.5], "r²SCAN+rVV10": [-0.37, 0.89, 4.4, 6.1, 7.2], "optB88-vdW": [-0.3, 0.79, 5.4, 6.9, 7.9], "RPBE": [-0.23, 0.64, 7.0, 8.2, 9.1], "bonds_at_the_saddle": "C–C 1.78 Å", "log10_prefactor": 13.9}, {"step": "C* + O* → CO*", "times": "5", "rev-vdW-DF2": [1.73, 2.56, -13.8, -9.0, -5.7], "r²SCAN+rVV10": [1.88, 2.79, -16.1, -11.0, -7.4], "optB88-vdW": [1.71, 2.54, -13.5, -8.8, -5.5], "RPBE": [1.4, 2.42, -12.3, -7.8, -4.7], "bonds_at_the_saddle": "C–O 1.88 Å", "log10_prefactor": 13.5}, {"step": "CO* + O* → CO2*", "times": "10", "rev-vdW-DF2": [1.47, 1.74, -5.9, -2.7, -0.4], "r²SCAN+rVV10": [1.56, 1.86, -7.2, -3.8, -1.3], "optB88-vdW": [1.51, 1.76, -6.1, -2.8, -0.5], "RPBE": [1.58, 1.77, -6.2, -2.9, -0.6], "bonds_at_the_saddle": "C–O 1.66 Å", "log10_prefactor": 12.6}, {"step": "CO2* → CO2(g)", "times": "10", "rev-vdW-DF2": [1.55, 1.55, 0.1, 3.0, 5.0], "r²SCAN+rVV10": [1.77, 1.77, -2.2, 1.0, 3.3], "optB88-vdW": [1.54, 1.54, 0.2, 3.1, 5.1], "RPBE": [0.58, 0.58, 10.5, 11.6, 12.3], "log10_prefactor": 16.7}]}]}, "competing_reactions": {"fastest_steps_of_each_reactant_and_ligand": {"MoH2Cp2*": [{"step": "MoH2Cp2* → MoHCp2* + H*, with no saddle by assumption", "values": "as above"}, {"step": "MoH2Cp2* → MoHCp2* + H*", "rev-vdW-DF2": [-0.2, 0.12, 12.1, 12.3, 12.5], "r²SCAN+rVV10": [-0.22, 0.15, 11.9, 12.1, 12.3], "optB88-vdW": [-0.19, 0.13, 12.0, 12.2, 12.4], "RPBE": [-0.21, 0.16, 11.8, 12.0, 12.2], "bonds_at_the_saddle": "Mo–H 2.42 Å", "log10_prefactor": 13.4}, {"step": "MoH2Cp2* → MoH2(Cp)* + (Cp)*", "rev-vdW-DF2": [-0.31, 0.31, 9.9, 10.6, 11.0], "r²SCAN+rVV10": [-0.38, 0.3, 10.0, 10.6, 11.0], "optB88-vdW": [-0.39, 0.27, 10.4, 10.9, 11.3], "RPBE": [-0.68, 0.18, 11.3, 11.7, 12.0], "bonds_at_the_saddle": "Mo–C 3.00 Å", "log10_prefactor": 13.3}, {"step": "MoH2Cp2* → MoH2Cp2(g)", "rev-vdW-DF2": [4.62, 4.62, -32.6, -23.8, -17.7], "r²SCAN+rVV10": [5.03, 5.03, -36.9, -27.4, -20.7], "optB88-vdW": [4.42, 4.42, -30.4, -22.0, -16.2], "RPBE": [2.34, 2.34, -8.3, -3.8, -0.7], "log10_prefactor": 16.8}], "(Cp)*": [{"step": "(Cp)* → CHCHCHCHCH*", "values": "as above"}, {"step": "(Cp)* → cyclo[CCHCHCHCH]* + H*", "rev-vdW-DF2": [-0.31, 0.75, 6.2, 7.3, 8.2], "r²SCAN+rVV10": [-0.41, 0.75, 6.2, 7.4, 8.2], "optB88-vdW": [-0.29, 0.8, 5.7, 6.9, 7.8], "RPBE": [-0.27, 0.78, 5.9, 7.1, 8.0], "bonds_at_the_saddle": "C–H 1.51 Å", "log10_prefactor": 14.0}, {"step": "(Cp)* + O* → cyclo[CCHCHCHCH]* + OH*", "rev-vdW-DF2": [0.81, 1.51, -2.2, 0.4, 2.3], "r²SCAN+rVV10": [0.76, 1.51, -2.2, 0.4, 2.3], "optB88-vdW": [0.82, 1.55, -2.6, 0.1, 2.0], "RPBE": [0.83, 1.5, -2.1, 0.5, 2.4], "bonds_at_the_saddle": "C–H 1.58 Å, H–O 1.16 Å", "log10_prefactor": 13.7}]}, "the_precursor_alone": {"about": "One dose and purge of the precursor on the clean face at 400 °C, in rev-vdW-DF2's simulation.", "gases_given_off_less_taken_up_per_nm2": {"H2(g)": 8.6, "MoH2Cp2(g)": -1.5, "C2H2(g)": 0.011, "CpH(g)": 0.0056}, "left_on_each_nm2": {"C2*": 6.4, "C*": 0.84, "CCHCHCC*": 0.23}, "one_of_its_routes": "MoH2Cp2(g) → Mo(s) + 6 H2(g) + 5 C2*", "steps": [{"step": "MoH2Cp2(g) → MoH2Cp2*", "values": "as above"}, {"step": "MoH2Cp2* → MoHCp2* + H*, with no saddle by assumption", "values": "as above"}, {"step": "MoHCp2* → MoCp2* + H*", "values": "as above"}, {"step": "MoCp2* → Mo(Cp)* + (Cp)*", "values": "as above"}, {"step": "Mo(Cp)* → Mo* + (Cp)*", "values": "as above"}, {"step": "(Cp)* → CHCHCHCHCH*", "times": "2", "values": "as above"}, {"step": "CHCHCHCHCH* → CHCHCCHCH* + H*", "times": "2", "values": "as above"}, {"step": "CHCHCCHCH* → CHCHCCH* + CH*", "times": "2", "values": "as above"}, {"step": "CHCHCCH* → C2H2* + CHC*", "times": "2", "values": "as above"}, {"step": "C2H2* → CHC* + H*", "times": "2", "values": "as above"}, {"step": "CHC* → C2* + H*", "times": "4", "values": "as above"}, {"step": "CH* → C* + H*", "times": "2", "values": "as above"}, {"step": "2 C* → C2*", "values": "as above"}, {"step": "2 H* → H2*, with no saddle by assumption", "times": "6", "values": "as above"}, {"step": "H2* → H2(g)", "times": "6", "values": "as above"}, {"step": "Mo* → Mo(s)", "values": "as above"}]}, "by_thermodynamics": {"about": "Each reactant's most favourable overall reaction by itself or with the film, whatever its rate, among the calculated solids and this network's gases, by rev-vdW-DF2's free energy at 300 °C.", "MoH2Cp2": {"reaction": "19 Mo(s) + MoH2Cp2(g) → 10 Mo2C(s) + 6 H2(g)", "electronic energy, and free energy at 200, 300 and 400 °C with each gas at 1 bar, in eV": {"rev-vdW-DF2": [-7.08, -11.15, -11.71, -12.3], "r²SCAN+rVV10": [-6.01, -10.07, -10.64, -11.23], "optB88-vdW": [-6.64, -10.7, -11.27, -11.86], "RPBE": [-4.25, -8.32, -8.88, -9.47]}, "agreement": "The functionals agree on the sign at 300 °C, where they differ by up to 2.83 eV, or 27% of its mean size."}, "O3": {"reaction": "3/2 Mo(s) + O3(g) → 3/2 MoO2(s)", "electronic energy, and free energy at 200, 300 and 400 °C with each gas at 1 bar, in eV": {"rev-vdW-DF2": [-10.72, -9.65, -9.43, -9.23], "r²SCAN+rVV10": [-11.53, -10.45, -10.24, -10.03], "optB88-vdW": [-11.21, -10.13, -9.92, -9.71], "RPBE": [-9.26, -8.18, -7.97, -7.76]}, "agreement": "The functionals agree on the sign at 300 °C, where they differ by up to 2.27 eV, or 24% of its mean size."}}, "decomposition_in_the_gas": {"method": "Single points in Gaussian bases in our DFT code, on PBE0-D3(BJ) structures, for the single steps that a search with the learned potential OrbMol-v2 found likeliest. Saddles have transition-state theory's rates, and bonds that break without one a ceiling, from rejoining at every collision. The rates are for 10 Pa of the vapour in 100 Pa of N2, and are forward ones alone, so less is lost where the products rejoin. Surfaces, chains and routes of several steps aren't counted, and can be far faster. Against 5 measured rates of silanes' and aluminium alkyls' eliminations at high pressure, the rates were off by a mean factor of 18.1 in ωB97M-V, 19.8 in PBE0-D3(BJ) and 86.0 in r²SCAN-D4. As free-energy barriers, in ωB97M-V, 8 differences between them of over 0.2 eV (0.68 on average) were 29% off, and 100% had the right sign. So ωB97M-V missed our pass mark (tenfold, with differences under 50% off and 85% right in sign). No transition metal's rate was checked, nor the slowing at low pressure. These rates aren't in the simulation.", "MoH2Cp2": {"fastest_at_400_°C": "MoH2Cp2 → MoCp2 + H2", "doubts": ["Some of these results are doubtful; see the notes after them."], "log10 of a ceiling on the calculated channels' forward rate per second at 200, 300 and 400 °C": {"ωB97M-V": [-1.3, 1.6, 3.7], "PBE0-D3(BJ)": [-1.9, 1.2, 3.3], "r²SCAN-D4": [-2.4, 0.8, 3.0], "ωB97M(2)": [-4.0, -0.6, 1.8]}, "notes_on_the_results": {"doubts": ["The fastest channel, MoH2Cp2 → MoCp2 + H2, needs a change of spin, so its real rate may be lower by many powers of ten.", "CCSD(T)'s barrier of MoH2Cp2 → MoCp2 + H2 isn't given, as its restricted orbitals can't hold opposed spins."]}}, "O3": {"fastest_at_400_°C": "O3 → O2 + O", "log10 of a ceiling on the calculated channels' forward rate per second at 200, 300 and 400 °C": {"ωB97M-V": [0.5, 1.8, 2.7], "PBE0-D3(BJ)": [0.5, 1.8, 2.7], "r²SCAN-D4": [-1.4, 0.2, 1.4], "ωB97M(2)": [0.3, 1.6, 2.5], "CCSD(T)": [-1.6, 0.1, 1.3]}}}}, "simulated_growth": {"about": "Simulated every 25 °C. Growth is the metal's atoms a nm² in the last cycle, and counts from 0.15. It's unlimited, as in chemical vapour deposition, if it's over 30 or if a dose of the precursor by itself still deposits over a quarter as much after 200 to 1,900 s of it, on the shared steps, which lack any traps or routes that this cycle's add. That deposit may then still be changing, by tenfold or more. What one reactant deposits otherwise is named at about that share, and etching is a net loss of the metal. Such rates assume an endless supply of gas. Self-limited growth needn't be saturated, since the cycle may clear the residues that stop a reactant by itself. A window is where growth is self-limited, the metal's share of the deposit is within 9 at.% of the film's, the precursor doesn't go on depositing with its residues, and no foreign solid is named. One is named only if it's favoured at the end of every dose (in unlimited growth, of the precursor's), among the elements and the incomplete set of compounds, nearly all binary, that were calculated. The face also has to hold over one atom a nm² of each of its foreign elements, even if only in whole ligands, so a solid may be favoured within a window too. Of several, the one that gains most for each of its atoms is named, though another may be more stable. All four functionals put every checked deposition from a halide, a carbonyl or RuO4 too far uphill, by about half of its enthalpy's mean size, so a lack of growth, or etching, may be false even where they agree.", "doubt": "With O2 or O3 alone, all 12 checked published processes of Co, Cu, Ni and W gave oxides, which can't grow in these cycles, so the growth of metallic Mo is probably false. As the precursor lands, a ligand already lets go of much of its hold on the metal, so its binding includes that, and its first barriers aren't those of the whole molecule. Whether a search finds such a form is partly chance, and can make similar precursors' binding differ by over 2 eV. The precursor's carbon has no sink in the model's main runs, so any that stays shuts the face, and limits the growth by assumption. A lack of deposition by the precursor alone, or a window's upper end, is therefore no sign that it's stable. In the other limit, if its carbon can also become graphite with no barrier, which may be too easy, the precursor alone first goes on depositing at 75 °C in rev-vdW-DF2. Only bare C atoms and chains become graphite, so any other fragments can jam the face, and delay that by over 100 K. Near or below the simulated amounts of O*, DFT's layers rebuild the face or react, so their saturation is unsure, and a real face may go on reacting. Whether rev-vdW-DF2 has a window rests on which adsorbates are assumed to crowd each other.", "rev-vdW-DF2": {"outcomes": {"50 to 175 °C": "no growth of Mo, with solid MoO2 favoured", "200 to 350 °C": "self-limited growth, with solid MoO2 favoured", "375 to 650 °C": "self-limited growth"}, "°C": [100, 150, 200, 250, 300, 350, 400], "Mo in a cycle": [0, 0, 1.7, 1.7, 1.7, 1.6, 1.6], "Mo from the precursor alone, with no sink for its carbon": [0, 0, 0, 0, 0, 0, 0], "Mo from the precursor alone, if its residues can form solids, and its carbon graphite, with no barrier": [0.98, 12, 17, 18, 100, 930, 130000], "C left in broken ligands by its first dose": [17, 16, 16, 16, 15, 15, 15], "at_175_°C_where_the_cycles_give_no_growth": {"left_on_each_nm2": {"O*": 16, "MoO(Cp)*": 2.5}}}, "r²SCAN+rVV10": {"outcomes": {"50 to 200 °C": "no growth of Mo, with solid MoO2 favoured", "225 to 400 °C": "self-limited growth, with solid MoO2 favoured", "425 to 650 °C": "self-limited growth"}, "°C": [100, 150, 200, 250, 300, 350, 400], "Mo in a cycle": [0, 0, 0, 1.8, 1.7, 1.7, 1.6], "Mo from the precursor alone, with no sink for its carbon": [0, 0, 0, 0, 0, 0, 0], "Mo from the precursor alone, if its residues can form solids, and its carbon graphite, with no barrier": [0.37, 4.4, 26, 17, 61, 510, 130000], "earlier_cycles_that_did_grow_where_the_last_doesn't,_if_ten_or_more": {"200 °C": 11}, "C left in broken ligands by its first dose": [17, 17, 16, 16, 16, 15, 15], "at_200_°C_where_the_cycles_give_no_growth": {"left_on_each_nm2": {"O*": 16, "MoO(Cp)*": 2.5, "H*": 0.35}, "most_limiting_step": "The face is still slowly filling with C, of which the doses remove less than they bring."}}, "optB88-vdW": {"outcomes": {"50 to 175 °C": "no growth of Mo, with solid MoO2 favoured", "200 to 375 °C": "self-limited growth, with solid MoO2 favoured", "400 to 650 °C": "self-limited growth"}, "°C": [100, 150, 200, 250, 300, 350, 400], "Mo in a cycle": [0, 0, 1.6, 1.7, 1.6, 1.6, 1.6], "Mo from the precursor alone, with no sink for its carbon": [0, 0, 0, 0, 0, 0, 0], "Mo from the precursor alone, if its residues can form solids, and its carbon graphite, with no barrier": [0.056, 0, 16, 14, 26, 180, 1400], "C left in broken ligands by its first dose": [17, 16, 16, 16, 16, 15, 15], "at_175_°C_where_the_cycles_give_no_growth": {"left_on_each_nm2": {"O*": 16, "MoO(Cp)*": 2.4}}}, "RPBE": {"outcomes": {"50 to 175 °C": "no growth of Mo, with solid Mo4O11 favoured", "200 to 275 °C": "self-limited growth, with solid Mo4O11 favoured", "300 to 650 °C": "self-limited growth"}, "°C": [100, 150, 200, 250, 300, 350, 400], "Mo in a cycle": [0, 0, 1.3, 1.3, 1.3, 1.3, 1.2], "Mo from the precursor alone, with no sink for its carbon": [0, 0, 0, 0, 0, 0, 0], "Mo from the precursor alone, if its residues can form solids, and its carbon graphite, with no barrier": [0.16, 6.5, 11, 120, 1600, 17000, 130000], "still_changing_in_the_last_cycle": "150 to 175 °C", "earlier_cycles_that_did_grow_where_the_last_doesn't,_if_ten_or_more": {"100 °C": 39, "125 °C": 53, "150 °C": 65, "175 °C": 89}, "C left in broken ligands by its first dose": [14, 14, 13, 13, 13, 12, 12], "at_175_°C_where_the_cycles_give_no_growth": {"left_on_each_nm2": {"O*": 14, "MoO(Cp)*": 2.4}, "most_limiting_step": "The face is still slowly filling with C, of which the doses remove less than they bring."}}, "rev-vdW-DF2, if every adsorbate crowds every other": {"50 °C": "no growth of Mo, with solid MoO2 favoured", "75 to 275 °C": "no growth of Mo, with solid C favoured", "300 to 650 °C": "no growth of Mo, with solid MoO2 favoured"}}, "one_simulated_cycle": {"about": "Cycle 3 of rev-vdW-DF2's simulation at 400 °C, on each nm². Only the largest amounts are given.", "doses": [{"dose": "MoH2Cp2", "gases_given_off_less_taken_up": {"H2(g)": 9.1, "MoH2Cp2(g)": -1.6, "CO(g)": 0.53, "CO2(g)": 0.3, "CpH(g)": 0.021, "C2H2(g)": 0.014}, "left_after_its_purge": {"O*": 14, "C2*": 6.4, "C*": 0.84, "CCHCHCC*": 0.23}}, {"dose": "O3", "gases_given_off_less_taken_up": {"O2(g)": 22000000, "O3(g)": -15000000, "CO2(g)": 14, "CO(g)": 0.26, "H2(g)": 0.23}, "left_after_its_purge": {"O*": 15}}]}, "simulated_window_up_to_400_°C": {"rev-vdW-DF2": "375 to 400 °C", "r²SCAN+rVV10": "none", "optB88-vdW": "400 °C", "RPBE": "300 to 400 °C", "agreement": "The functionals disagree on whether there is one.", "rev-vdW-DF2, if every adsorbate crowds every other": "none", "what the precursor's own deposition leaves of each window if its carbon can also become graphite with no barrier": {"rev-vdW-DF2": "none", "optB88-vdW": "none", "RPBE": "none"}, "caveat": "Within rev-vdW-DF2's window, a long dose of the precursor by itself favours solid C. It might go on decomposing on that solid, which the model can't show, so a real window may end far lower.", "solids_within_a_cycle": "At 400 °C rev-vdW-DF2 favours solid C after MoH2Cp2, by 1.32 eV an atom; and MoO2 after O3, by 1.65 eV an atom. The model keeps such atoms on top, for another dose to remove, so a real film may be less pure, or that solid.", "self-limited growth, without the window's other conditions": {"rev-vdW-DF2": "200 to 400 °C", "r²SCAN+rVV10": "225 to 400 °C", "optB88-vdW": "200 to 400 °C", "RPBE": "200 to 400 °C"}}}